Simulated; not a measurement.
{"formula": "EuCuTeO6", "space_group": "P-31c", "property": "magnetic ground state among collinear orders", "method": {"name": "r²SCAN", "program": "dft", "known_error": "On compounds whose moments are Eu's in our tests, it told rightly whether a magnet has a net moment or is an antiferromagnet in 40 of 65, gave a net moment to 25 of the 51 antiferromagnets, and gave moments to all 6 that have no magnetic order. Its competing phases and elements may have used any of our builds. Put on one zero, their energies agreed within 0.13 meV per atom in nine of ten, but about one magnetic run in fifty ended in another state."}, "notes": ["The moments are spins alone, and a site's is that within a sphere whose radius is about 0.4 of its atom's shortest bond.", "The values with spin–orbit coupling rest on a further run, with no atom moved and the spins started along c. All the others leave it out.", "r²SCAN puts Eu's filled 4f levels too high, which narrows the gap of a compound of divalent Eu or closes it, and its volume can be 5% too small. It also binds trivalent Eu too weakly, by about 0.6 eV for each Eu atom beyond its usual error, in our test against measurement.", "Beside the open 4f shell of trivalent Ce, Eu or Yb, the gap in r²SCAN usually opens at the 4f levels, and was 4 to 8 times too narrow in our tests on five oxides."], "caution": "Some of these results are doubtful; see the notes after them.", "values": {"magnetic_order": "antiferromagnetic", "kind_of_order_is_decided_in_this_method": true, "net_moment_μB_per_formula_unit": 0.0, "site_moments_μB": {"Eu": [6.0, -6.0], "Cu": [1.01, -1.01], "O": [0.14, -0.14]}, "with_spin_orbit": {"sizes_of_spin_moments_μB": {"Eu": 5.97, "Cu": 1.01}}, "without_it_on_the_same_k_points": {"sizes_of_spin_moments_μB": {"Eu": 6.0, "Cu": 1.01}}, "list_of_orders_from_another_structure_or_filling": [{"order": "the ground state's order (spins opposed in 2/3 of the Cu–Cu pairs at 5.11 Å, 2/3 at 5.81 Å, none of the Eu–Eu pairs at 5.01 Å and 2/3 of the Cu–Eu pairs at 3.87 Å)", "energy_meV_per_magnetic_atom": -83}, {"order": "spins opposed in 2/3 of the Cu–Cu pairs at 5.11 Å, 2/3 at 5.81 Å, all of the Eu–Eu pairs at 5.01 Å and half of the Cu–Eu pairs at 3.87 Å", "energy_meV_per_magnetic_atom": -80}, {"order": "spins opposed in 2/3 of the Cu–Cu pairs at 5.11 Å, 2/3 at 5.81 Å, none of the Eu–Eu pairs at 5.01 Å and 1/3 of the Cu–Eu pairs at 3.87 Å", "energy_meV_per_magnetic_atom": -78}, {"order": "parallel spins", "energy_meV_per_magnetic_atom": 0}, {"order": "Cu opposed to Eu (spins opposed in none of the Cu–Cu pairs at 5.11 Å, none at 5.81 Å, none of the Eu–Eu pairs at 5.01 Å and all of the Cu–Eu pairs at 3.87 Å)", "energy_meV_per_magnetic_atom": 5.4}]}, "structure": {"cell": {"a": 5.1, "c": 10.071}, "sites": [["Eu", "2b", 0, 0, 0], ["Cu", "2c", "1/3", "2/3", 0.25], ["Te", "2d", "2/3", "1/3", 0.25], ["O", "12i", 0.0079, 0.3708, 0.6423]], "relaxed_in": "r²SCAN", "starting_structure": "a guess, made by putting other elements into another crystal's structure, and relaxing or resizing it with learned potentials"}, "ground_state": {"method": "r²SCAN", "program": "dft", "energy_above_hull_meV_per_atom": 0}, "notes_on_the_results": {"notes": ["By their coarse meshes of k-points, the list's energies can be several meV off.", "Its Eu has a moment of about 6 μB, which marks it as trivalent, or nearly so. The real trivalent ion has no moment in its ground state, since its orbital moment, which is left out here, cancels its spin. r²SCAN also puts its one empty majority-spin 4f level at or just above the Fermi level, which closes any real gap or makes it far too narrow.", "Cu spins are opposed in 2/3 of the Cu–Cu pairs at 5.10 Å and in 2/3 at 5.83 Å. Eu spins are parallel out to 5.04 Å, and opposed in 2/3 of the Eu–Eu pairs at 5.10 Å and in 2/3 at 7.17 Å. The spins form alternating (110) layers, 2.5 Å apart.", "This is the lowest state found from nine collinear starts. The list's distances and energies, per Eu or Cu atom, are from rougher runs with fewer k-points, on the structure to which parallel spins first relaxed. With the two compared states relaxed and with the full k-points, this state lies 8.4 meV per Eu or Cu atom below parallel spins. The list leaves out further states, from −74 up. In the list, the states at 0 and +5.4 are metals.", "Parallel spins gain 70 meV per Eu or Cu atom by a distortion that changes the crystal's symmetry, to which an opposed order led, and the comparison allows for that. Much of that gain may come from another filling of the f orbitals, and not from the atoms' moves.", "In its magnetic order, a distortion strains the crystal by up to 0.3% and shifts atoms by up to 0.02 Å, which is averaged out in the structure that is given.", "The list is from before parallel spins gained 70 meV per Eu or Cu atom, so its differences hold much of that gain, and aren't couplings of the spins.", "The ground state's band edges weren't searched for again with spin–orbit coupling, so its gap with that may be too wide."]}}